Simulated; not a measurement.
{"formula": "Li4(OH)3Br", "space_group": "P2_1/m", "property": "electric field gradients and quadrupole couplings", "method": {"name": "r²SCAN", "program": "dft", "known_error": "In our tests on 74 crystals, 83 quadrupole couplings of various elements lay typically 10% from the measured ones, and within 25% four times in five, though small ones can be far off."}, "notes": ["The gradients are for atoms at rest. Vzz is the tensor's principal value of largest size. A coupling is the size of eQVzz/h, for the isotope's tabulated quadrupole moment Q (Stone, IAEA, INDC(NDS)-0833, 2021). A site's number counts its element's sites in the structure's order.", "Our tests had no ²H. Where water or a CH₃, NH₃ or NH₄ group turns, a measured coupling is an average, and can be far smaller.", "The remaining notes are on the crystal's structure and ground state.", "The gap in r²SCAN is typically 20 to 30% too narrow, by our tests."], "values": {"sites": {"Li1": {"Vzz_1e21_V_per_m2": 0.25, "asymmetry": 0.15, "isotope": "7Li", "quadrupole_coupling_size_MHz": 0.244, "highest_NQR_line_MHz": 0.122}, "Li2": {"Vzz_1e21_V_per_m2": 0.146, "asymmetry": 0.19, "isotope": "7Li", "quadrupole_coupling_size_MHz": 0.141, "highest_NQR_line_MHz": 0.071}, "Li3": {"Vzz_1e21_V_per_m2": 0.22, "asymmetry": 0.61, "isotope": "7Li", "quadrupole_coupling_size_MHz": 0.21, "highest_NQR_line_MHz": 0.112}, "O1": {"Vzz_1e21_V_per_m2": 13.4, "asymmetry": 0.04, "isotope": "17O", "quadrupole_coupling_size_MHz": 8.27, "highest_NQR_line_MHz": 2.48}, "O2": {"Vzz_1e21_V_per_m2": 12.9, "asymmetry": 0.06, "isotope": "17O", "quadrupole_coupling_size_MHz": 8.01, "highest_NQR_line_MHz": 2.4}, "H1": {"Vzz_1e21_V_per_m2": 4.42, "asymmetry": 0.02, "isotope": "2H", "quadrupole_coupling_size_MHz": 0.306, "highest_NQR_line_MHz": 0.231}, "H2": {"Vzz_1e21_V_per_m2": 4.48, "asymmetry": 0.0, "isotope": "2H", "quadrupole_coupling_size_MHz": 0.31, "highest_NQR_line_MHz": 0.233}, "Br": {"Vzz_1e21_V_per_m2": 2.97, "asymmetry": 0.18, "Vzz_axis": "towards a neighbouring Li", "isotope": "79Br", "quadrupole_coupling_size_MHz": 22.2, "highest_NQR_line_MHz": 11.1}}}, "structure": {"cell": {"a": 5.385, "b": 7.536, "c": 6.489, "beta": 93.14}, "sites": [["Li", "2e", 0.0732, 0.25, 0.4226], ["Li", "2e", 0.4007, 0.25, 0.19], ["Li", "4f", 0.3503, 0.5216, 0.6339], ["O", "2e", 0.7543, 0.25, 0.2669], ["O", "4f", 0.2896, 0.0552, 0.3539], ["H", "2e", 0.8351, 0.25, 0.1378], ["H", "4f", 0.1948, 0.5301, 0.272], ["Br", "2e", 0.1704, 0.25, 0.8339]], "relaxed_in": "r²SCAN", "starting_structure": "a measured one from the Crystallography Open Database"}, "ground_state": {"method": "r²SCAN", "program": "dft", "energy_above_hull_meV_per_atom": 0, "magnetic_order": "none"}, "notes_on_the_results": {"notes": ["By Löwdin's projections, Br's p orbital along the axis of Vzz holds 1.88 electrons, and the two across it 1.90 each on average. These counts move charge from anions to cations, so they compare only between sites with like neighbours, and to about 0.03 electron. In our tests an imbalance of under 0.2 electron followed the gradient poorly."]}, "run_times": {"this_property": ["r²SCAN single point with electric field gradients (22 atoms, 144 k-points): 5 s on 16 vCPUs (AMD EPYC).", "r²SCAN single point (22 atoms, 144 k-points): 8 s on 16 vCPUs (AMD EPYC).", "Together these used 3.5 vCPU-minutes."]}}